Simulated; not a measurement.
{"formula": "K3NaW2O8", "space_group": "C2/c", "property": "spin–orbit splittings at the band edges", "method": {"name": "r²SCAN with spin–orbit coupling", "program": "dft", "known_error": "In our tests on 11 semiconductors with no atom heavier than tellurium, r²SCAN's split-off energies were typically 5% under the measured ones (in Carrier and Wei, arXiv:cond-mat/0403409), while its gaps are usually too narrow, and its spin splittings have had only one test against measurement (Sakano et al., arXiv:1205.3005)."}, "notes": ["The bands, and so the gap, were made self-consistent with spin–orbit coupling, with no atom moved.", "The crystal has an inversion, which with time reversal keeps every level twofold, so no band's spins are split.", "Coordinates of k are in the reciprocal axes of the conventional cell.", "The remaining notes are on the crystal's structure and ground state.", "In a wide-gap oxide of Ti, V, Nb, Ta, Mo or W, the gap in r²SCAN is typically 0 to 15% below the measured edge of absorption, by our tests."], "values": {"r²SCAN_gap_without_the_coupling_eV": 5.6, "r²SCAN_gap_with_the_coupling_eV": 5.59, "valence_top_at": "near k = (0, 0.17, 0)", "conduction_bottom_at": "Γ", "valence_spin_splitting_meV": 0, "valence_spin_splitting_coefficient_α_eV_Å": 0, "conduction_spin_splitting_meV": 0, "conduction_spin_splitting_coefficient_α_eV_Å": 0}, "structure": {"cell": {"a": 10.406, "b": 6.04, "c": 15.212, "beta": 90.62}, "sites": [["K", "4e", 0, 0.066, 0.25], ["K", "8f", 0.173, 0.4726, 0.9155], ["Na", "4a", 0, 0, 0], ["W", "8f", 0.1613, 0.4751, 0.6391], ["O", "8f", 0.0721, 0.2257, 0.6243], ["O", "8f", 0.0795, 0.3111, 0.0801], ["O", "8f", 0.1759, 0.4401, 0.2505], ["O", "8f", 0.1858, 0.0529, 0.4116]], "relaxed_in": "r²SCAN", "starting_structure": "a measured one from the Crystallography Open Database"}, "ground_state": {"method": "r²SCAN", "program": "dft", "energy_above_hull_meV_per_atom": 4, "magnetic_order": "none"}, "notes_on_the_results": {"notes": ["Without the coupling, neither edge is a threefold level that lies clear of the other bands, so no split-off energy is given."]}, "run_times": {"this_property": ["r²SCAN+SOC single point with band energies (28 atoms, 24 k-points, with a search for the band edges over many further k-points): 32 s on 16 vCPUs (AMD EPYC)."]}}